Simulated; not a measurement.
{"formula": "ZrRuP", "space_group": "P-62m", "property": "surface energy and work function", "of": {"face": "(1 0 -1 0)", "termination": "Zr, with P at 0.46 Å beneath it as cut"}, "method": {"name": "r²SCAN on a slab", "program": "dft", "known_error": "In our r²SCAN tests, work functions were 0.2 eV too low on average and up to 0.7 (37 faces of 16 crystals), and five elements' mean surface energies within 21% of measurement; compounds' are untested."}, "notes": ["The surface stress is rough: in our test on one face of a metal, it went from 0.8 to 1.9 N/m with the mesh and the thickness.", "The cut breaks 16.3 Zr–P (2.72 Å), 16.3 Zr–Ru (2.90 Å), 16.3 Zr–Zr (3.35 Å) and 8.1 Ru–P (2.48 Å) bonds per nm², for the two new faces together.", "The slab is bare and stoichiometric. A learned potential (PET-OMat) chose its cut and starting positions, from which r²SCAN relaxed it. A reconstruction may have been missed, and no other thickness was tried.", "The remaining notes are on the crystal's structure and ground state.", "A real form can lie above another if it is made at high pressure or temperature. DFT can also misrank two forms, as r²SCAN puts rutile above anatase, and hcp Co above bcc."], "caution": "The crystal's structure or ground state is in some doubt; see the notes after the results.", "values": {"surface_energy_J_per_m2": 2.41, "work_function_eV": 3.56, "tensile_surface_stress_averaged_over_directions_N_per_m": 3.2, "outer_atoms_move_out_from_slab_middle_A": {"Zr": -0.18}}, "structure": {"cell": {"a": 6.443, "c": 3.811}, "sites": [["Zr", "3f", 0.4165, 0, 0], ["Ru", "3g", 0.7552, 0, 0.5], ["P", "1a", 0, 0, 0], ["P", "2d", "1/3", "2/3", 0.5]], "relaxed_in": "r²SCAN", "starting_structure": "a calculated one from the Materials Project", "slab": {"atoms": 27, "thickness_A": 16.7, "surface_cell": {"a": 3.81, "b": 6.44, "gamma": 90.0}}}, "ground_state": {"method": "r²SCAN", "program": "dft", "energy_above_hull_meV_per_atom": 17, "magnetic_order": "none"}, "notes_on_the_results": {"notes": ["The remaining notes are on the crystal's structure and ground state.", "The crystal lies 17 meV per atom above another structure of this formula, one from the Materials Project in space group Pnma."]}, "run_times": {"this_property": ["The learned potential PET-OMat, first guess at the structure, which DFT may not use (9 atoms): 7 s on 4 vCPUs (Intel Xeon).", "The learned potential PET-OMat, screening and relaxations of candidate slabs, 3 runs (at most 112 atoms): from 26 s (1 face) to 6.7 min (11 faces) on 16 vCPUs (AMD EPYC), summing to 8.1 min.", "r²SCAN relaxation in a fixed cell (45 atoms, 25 k-points, cell with vacuum, 7 steps): 6 s on one H100 GPU.", "r²SCAN relaxation in a fixed cell, 2 runs (27 atoms, cell with vacuum): 42 s (60 k-points, 7 steps) and 49 s (36 k-points, 6 steps) on 16 vCPUs.", "r²SCAN single point, 3 runs (cell with vacuum): from 18 s (27 atoms, 81 k-points) to 46 s (27 atoms, 135 k-points) on 16 vCPUs (AMD EPYC), summing to 1.8 min.", "r²SCAN single point, 3 runs (9 atoms): from 22 s (1,458 k-points) to 98 s (1,728 k-points) on 4 vCPUs, summing to 3.1 min.", "Together these used 3.3 vCPU-hours and 6 s of an H100.", "These runs were for 3 cuts of its faces together."]}}